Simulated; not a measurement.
{"step": "CHCHN* → C2H2* + N*", "face": "CoSi₂(110)", "about": "Part of a network of reactions for the thermal atomic layer deposition of CoSi2 on itself. The slab was cut from the crystal at rev-vdW-DF2's lattice (a = 5.349 Å), and is 7.6 Å thick, with its lowest 60% of atoms held and Co and Si outermost. In rev-vdW-DF2 its surface energy is 16% above that of the lowest face that was tried, (111), at chemical potentials midway between those of the film's equilibria with its two neighbouring solids. In rev-vdW-DF2's tests of this slab with Cl, CO and an adatom, a finer k-mesh than the energies' moved an energy of adsorption by up to 0.03 eV (1.8%), a wider cell (where the site was the same) by 0.02 eV (1.3%), and more held layers by 0.03 eV (1.8%), where the percentages are of those energies' mean size.", "method": "Plane-wave PAW DFT in our DFT code. rev-vdW-DF2 made the structures and vibrations, from starts that learned potentials proposed, and r²SCAN+rVV10, optB88-vdW and RPBE are single points on those structures. optB88-vdW is close kin to rev-vdW-DF2, so their agreement shows little, and RPBE has no dispersion, so it binds large fragments too weakly. A star marks what is adsorbed. Each fragment is alone in its cell on a clean face, where a film that grows is crowded and rough. Energies are electronic, with no zero-point energy unless they say so. The slab is Co30Si60, with its lowest 54 atoms held, in a cell of 1.21 nm² by 22.5 Å, with a dipole correction. Its k-mesh is 2×2 shifted for structures and 3×3 shifted for energies, which are extrapolated from a Gaussian smearing of 0.2 eV. Each energy had a search for lower electronic states. rev-vdW-DF2's also tested for a magnet, and the other methods have spin only where it found one. Wavenumbers are with the slab held still, so by the reduced mass the stretch of a bond to one of its atoms is too low, by up to about half where that atom is much the lighter. Reactants and products are each at their lowest found, and apart, from runs that aren't among those timed here. Atoms count as bonded within 1.22 times the sum of their covalent radii plus 0.1 Å, and hollows of different stacking aren't told apart.", "search": "The learned potential PET-MAD began 18 scans and 40 guesses with the bonds half made, and refined the lowest, which it also tried at 24 other places. Another learned potential climbed from 32 copies of the lowest tops. DFT tried 4 of the lowest paths, and a lower one may exist. Moves between sites and conformers are taken to be faster than the step. One calculator jumped between all these structures, which is the likely cause of any warning on its trajectory's energy.", "known_errors": ["Against 15 barriers of small molecules on Ru, Rh, Ir and NiAl, derived from measurements (three are those of functionals that match molecular beams, one of them RPBE), the mean absolute error was 0.41 eV (46% of the mean size) in rev-vdW-DF2, 0.50 (55%) in r²SCAN+rVV10, 0.35 (39%) in optB88-vdW and 0.16 (18%) in RPBE. On average rev-vdW-DF2 put the 7 from the gas 0.56 eV (77%) too low, the 5 splittings on the surface 0.29 eV (31%) too low and the 3 recombinations 0.28 eV (22%) too high. In rev-vdW-DF2, 29 differences between them of over 0.2 eV (0.87 on average) were 58% off, and 86% had the right sign. So rev-vdW-DF2 missed our pass mark (0.2 eV and 25%, with differences under 50% off and 85% right in sign). RPBE met it. Trends between faces are barely tested. No measured case had a halogen, a precursor or a large ligand, or was on Mo or a silicide.", "A random 162 steps were searched again on PET-MAD alone, about three times as hard and from another seed. In rev-vdW-DF2 its top was over 0.1 eV lower (about 14% of a typical barrier) in 24, and that much higher in 11. Only 10 of the lower ones were converged saddles that lead to the products, and those were at most 0.5 eV lower.", "As a test of the program alone, VASP made r²SCAN+rVV10 single points on the same structures for 1099 steps of smaller fragments without spin. Its barriers differed from our DFT code's by a mean 0.004 eV (0.6% of their mean size), and by at most 0.03."], "outcome": "The top is a saddle that was converged on DFT's forces, with a negative curvature along its mode. DFT relaxations from its two sides gave the structures before and after it. Those could stop at 0.05 eV/Å, so either may be a shelf and no true minimum.", "top_above_the_reactants_eV": {"rev-vdW-DF2": 1.45, "r²SCAN+rVV10": 1.36, "optB88-vdW": 1.42, "RPBE": 1.49, "range": "0.13 eV, 9% of their mean size (0.09 eV without RPBE)"}, "reaction_energy_eV": {"rev-vdW-DF2": 0.45, "r²SCAN+rVV10": 0.27, "optB88-vdW": 0.38, "RPBE": 0.49, "range": "0.22 eV, 55% of their mean size (0.18 eV without RPBE)", "signs": "agree"}, "rates": {"about": "By transition-state theory, at kT/h over the highest in free energy of the top and the two sides, with no tunnelling, diffusion or count of equivalent paths. Where two fragments meet, a constant is per site, and is to be multiplied by both coverages. The adsorbate's atoms vibrate harmonically on a rigid slab, with imaginary modes and those under 50 cm⁻¹ raised to that, which understates the entropy of what is loosely bound.", "°C": [200, 300, 400], "forward": {"rev-vdW-DF2_zero_point_change_to_the_top_eV": -0.06, "rev-vdW-DF2_prefactor_over_the_top_at_300_°C_per_s": "1.0e+13", "log10_rate_constant_per_s": {"rev-vdW-DF2": [-1.8, 0.9, 2.7], "r²SCAN+rVV10": [-0.8, 1.6, 3.4], "optB88-vdW": [-1.5, 1.1, 2.9], "RPBE": [-2.2, 0.5, 2.4], "range": [1.4, 1.1, 1.0], "range_without_RPBE": [1.0, 0.7, 0.7]}}, "backward": {"rev-vdW-DF2_zero_point_change_to_the_top_eV": -0.03, "rev-vdW-DF2_prefactor_over_the_top_at_300_°C_per_s": "6.4e+12", "log10_rate_constant_per_s": {"rev-vdW-DF2": [2.5, 4.3, 5.6], "r²SCAN+rVV10": [1.5, 3.5, 4.9], "optB88-vdW": [2.0, 4.0, 5.3], "RPBE": [2.5, 4.3, 5.6], "range": [1.0, 0.8, 0.7], "range_without_RPBE": [1.0, 0.8, 0.7]}}}, "in_rev-vdW-DF2": {"apart": {"CHCHN*": "C to 1 Co and 1 Si; N to 2 Si", "C2H2*": "C to 1 Co and 1 Si (×2)", "N*": "N to 1 Co and 2 Si"}, "along_the_path": {"before": {"eV_against_the_top_on_the_structures_mesh": -0.96, "parting_C3–N5_Å": 1.42, "bonded": "C to 1 Co and 1 Si (×2); N to 2 Si"}, "top": {"eV_against_the_top_on_the_structures_mesh": 0.0, "parting_C3–N5_Å": 2.08, "bonded": "C to 1 Co and 1 Si (×2); N to 1 Co and 2 Si"}, "after": {"eV_against_the_top_on_the_structures_mesh": -0.52, "parting_C3–N5_Å": 2.87, "bonded": "C to 1 Co and 1 Si (×2); N to 1 Co and 2 Si"}}, "at_the_top": {"bonds_to_the_slab_Å": {"C1–Si(s)": [1.88], "C1–Co(s)": [2.06], "C3–Co(s)": [1.97], "C3–Si(s)": [2.09], "N5–Si(s)": [1.7, 1.7], "N5–Co(s)": [2.25]}, "own_bonds_Å": {"C1–H2": 1.1, "C1–C3": 1.39, "C3–H4": 1.09}, "bader_charge_e": -2.78, "bader_charges_e": {"C1": -0.77, "H2": 0.07, "C3": -0.39, "H4": 0.09, "N5": -1.77}, "work_function_eV": {"clean": 5.09, "with_it": 4.77}, "d_band_centre_of_the_bonded_atoms_when_clean_eV": -1.32, "largest_move_of_a_slab_atom_Å": 0.31, "wavenumbers_cm-1": "206i 213 276 335 394 497 589 737 868 905 1031 1159 1278 2985 3045", "structure_Å": "C1 0.00 0.00 1.46; H2 0.40 -0.36 2.42; C3 -0.51 1.29 1.43; H4 -0.71 1.87 2.34; N5 -2.21 1.99 0.46; Co(s) 0.95 1.24 0.12; Si(s) 0.32 -1.12 -0.01; Si(s) -0.77 2.73 -0.06; Co(s) -2.20 2.03 -1.79; Si(s) -3.76 1.49 -0.01"}}, "run_times": ["a search for a fragment's poses with the learned potential PET-MAD (95 atoms): 616 s on 16 vCPUs (Intel Xeon).", "a search for a step's saddles with the learned potential PET-MAD (95 atoms): 731 s on 16 vCPUs (AMD EPYC).", "rev-vdW-DF2 search for a saddle and its ends in our DFT code, with the learned potential PET-MAD choosing the steps, 2 runs (95 atoms): 945 to 2,712 s each on 16 vCPUs (Intel Xeon).", "rev-vdW-DF2 relaxation of a slab in our DFT code (90 atoms): 25 s on 16 vCPUs (AMD EPYC).", "rev-vdW-DF2 single point on a slab in our DFT code, with a search for lower electronic states, 3 runs (90 to 95 atoms): 28 to 231 s each on 16 vCPUs (AMD EPYC).", "r²SCAN+rVV10 single point on a slab in our DFT code, with a search for lower electronic states, 2 runs (90 to 95 atoms): 234 to 421 s each on 16 vCPUs (Intel Xeon).", "optB88-vdW single point on a slab in our DFT code, with a search for lower electronic states, 2 runs (90 to 95 atoms): 46 to 54 s each on 16 vCPUs (Intel Xeon).", "RPBE single point on a slab in our DFT code, with a search for lower electronic states, 2 runs (90 to 95 atoms): 50 to 95 s each on 16 vCPUs (Intel Xeon).", "searches for saddles and their ends with a learned potential, and not DFT (95 atoms): 19 s on one shared H100.", "rev-vdW-DF2 force constants of an adsorbate by finite differences in our DFT code (95 atoms): 375 s on 16 vCPUs (Intel Xeon)."]}